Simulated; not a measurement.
{"formula": "Sn3GeO8", "space_group": "Immm", "property": "doping limits", "method": {"name": "r²SCAN supercells of the charged native defects, at one k-point, corrected for their size, and set against HSE06's band edges, with the energies of some that come near setting a limit from a larger supercell of 252 atoms", "program": "VASP 6.6.1, with our DFT code for the band edges and the permittivity, and pydefect 0.10.1 for the correction", "known_error": "Where two crystals' limits differed by 0.75 eV or more, the one with the lower value had reached the higher measured carrier density in 26 of 26 p-type pairs, mostly against three oxides, and 36 of 47 n-type ones, and in wide gaps the limits can be too hopeful by 0.7 eV or more."}, "notes": ["The limits are from vacancies of Sn, Ge and O; interstitial Sn, Ge and O; the antisites O on Ge, O on Sn, Ge on O, Sn on O, Ge on Sn and Sn on Ge. Net charges are in brackets, with any spin. With its electrons paired, each is taken at its usual charges, or, if it has none, at growing charges of both signs, up to one that is too great for it, and beyond 4 only as far as its ions' full charges lead. Unpaired electrons are tried where one of those states has a level for them. A listed state needn't be the defect's stable one anywhere in the gap, and at a high charge may include carriers that the host traps beside it. The supercell has 96 atoms, and its images lie 11.2 Å apart. There, at one mean-value k-point, away from Γ, VASP relaxed 136 defect structures with PBEsol, and then, with r²SCAN, each defect's best at each charge that it held. A relaxation stops, often at its first step in the second functional, once it is predicted to gain under 4 meV more in the first or 8 meV in the second, and that gain is counted. One that runs out of steps may have up to 50 meV left. The size correction (after Kumagai and Oba) uses a static permittivity of 10.2 to 13.8 by axis.", "A limit is the Fermi level at which the first of these native defects costs nothing, and says nothing of whether a dopant dissolves or is shallow.", "The remaining notes are on the crystal's structure and ground state.", "The gap of an oxide of Zn, Cd, In or tetravalent Sn in r²SCAN is often half the real one."], "caution": "Some of these results are doubtful; see the notes after them.", "structure": {"cell": {"a": 6.239, "b": 6.609, "c": 6.627}, "sites": [["Sn", "2a", 0, 0, 0], ["Sn", "4f", 0.2494, 0.5, 0], ["Ge", "2b", 0, 0.5, 0.5], ["O", "4g", 0, 0.3028, 0], ["O", "4h", 0, 0.2028, 0.5], ["O", "8m", 0.2675, 0, 0.1874]], "relaxed_in": "r²SCAN", "starting_structure": "an ordered model of a disordered alloy, made by putting other elements into a structure from the Materials Project or the Crystallography Open Database and relaxing it with the learned potential PET-OMat"}, "values": {"host_band_gap_eV": 2.88, "p_type_limit_above_valence_band_eV": 0.79, "n_type_limit_below_conduction_band_eV": -2.13, "growth_for_these_limits": "the best for each doping"}, "ground_state": {"method": "r²SCAN", "program": "our DFT code", "energy_above_hull_meV_per_atom": 35, "magnetic_order": "none"}, "notes_on_the_results": {"notes": ["Aligned by the mean electrostatic potential, HSE06's valence-band top lies 0.90 eV below r²SCAN's, and its conduction-band bottom 0.19 eV above r²SCAN's, whose gap is 1.78 eV with the supercell's settings. These values leave out spin–orbit coupling, which hardly changes the ground state's gap. The chemical potentials are bounded by the crystal's competing phases, calculated in our DFT code with r²SCAN at 0 K, and by O₂ at 1000 K and 1 bar, with free energies from CODATA and the NIST-JANAF tables. Any lower form of its own formula is ignored. These energies put the crystal 35 meV per atom above its competing phases of other formulas, so it is taken as level with them, which narrows the chemical potentials' range or fixes them.", "With r²SCAN, VASP also relaxed the defects that come within 0.2 eV of setting a limit in a larger supercell, of 252 atoms whose images lie 14.6 Å apart, and corrected them likewise. That changed their energies by −0.08 eV for the O vacancy (2+), −0.01 eV for interstitial Ge (4+), −0.10 eV for the Ge vacancy (4−) and −0.16 eV for the Sn vacancy (4−). The results include those changes, while the structures and the other defects' energies are the first cell's. The first cell alone gave a p-type limit of 0.75 eV and an n-type limit of −2.17 eV. In our tests, doubling the cell once more moved such defects' pinning levels by 0.03 eV on average, either way, and by 0.16 at most.", "p-type limit: 0.79 eV, counted from the valence-band top into the gap. With the Fermi level there, the O vacancy (2+) costs nothing. This is with chemical potentials, counted from the elements at 0 K, of −3.41 eV for Sn, −3.25 eV for Ge and −1.10 eV for O, in equilibrium with O₂ gas at 1000 K and 1 bar, solid GeO₂ from the Materials Project and solid SnO₂ from the Materials Project.", "In that growth, with the Fermi level at the valence-band top, the formation energies, in the order in which the donors would pin it, are −1.57 eV for the O vacancy (2+), −2.98 eV for interstitial Ge (4+), −1.59 eV for interstitial Sn (4+), −1.96 eV for Ge on O (6+), −0.86 eV for interstitial Ge (3+, spin 1/2), −1.12 eV for Sn on O (4+), −0.47 eV for Ge on O (5+, spin 1/2), −0.30 eV for Ge on O (4+), −0.23 eV for Sn on O (6+), −0.14 eV for Sn on O (5+, spin 1/2), 0.52 eV for interstitial Sn (3+, spin 1/2), 1.09 eV for Ge on O (3+, spin 1/2), 0.73 eV for interstitial Ge (2+), 1.60 eV for Sn on O (3+, spin 1/2), 1.03 eV for the O vacancy (+, spin 1/2), 2.27 eV for interstitial Sn (2+), 3.06 eV for Ge on O (2+), 3.72 eV for Sn on O (2+), 8.76 eV for O on Sn (+, spin 1/2) and 9.42 eV for O on Ge (+, spin 1/2). Where a defect costs more at a greater charge, by these energies it never takes that charge with the Fermi level in the gap. Around the O vacancy (2+), its nearest Ge (at first 1.91 Å away) moves about 0.25 Å outwards, and its 2 nearest Sn (at first 2.08 Å away) move about 0.25 Å outwards.", "n-type limit: −2.13 eV, counted from the conduction-band bottom into the gap, and so inside the band. Only with the Fermi level there would the Sn vacancy (4−) cost nothing. This is with chemical potentials, counted from the elements at 0 K, of −0.15 eV for Sn, 0.00 eV for Ge and −2.73 eV for O, in equilibrium with elemental Ge, solid GeO₂ from the Materials Project and solid SnO₂ from the Materials Project.", "In that growth, with the Fermi level at the conduction-band bottom, the formation energies, in the order in which the acceptors would pin it, are 8.54 eV for the Sn vacancy (4−), 8.57 eV for the Ge vacancy (4−), 5.56 eV for interstitial O (2−), 9.06 eV for the Sn vacancy (3−, spin 1/2), 9.15 eV for the Ge vacancy (3−, spin 1/2), 13.75 eV for O on Ge (4−), 14.08 eV for O on Sn (4−), 12.63 eV for O on Ge (3−, spin 1/2), 12.79 eV for O on Sn (3−, spin 1/2), 5.67 eV for interstitial O (−, spin 1/2), 12.50 eV for O on Sn (2−), 12.88 eV for O on Ge (2−), 13.17 eV for O on Sn (−, spin 1/2) and 13.55 eV for O on Ge (−, spin 1/2). Where a defect costs more at a greater charge, by these energies it never takes that charge with the Fermi level in the gap. Around the Sn vacancy (4−), its 6 nearest O (at first 2.03 to 2.07 Å away) move about 0.1 Å outwards.", "HSE06 often falls short in a gap this wide. DD-RSH-CAM, a hybrid whose exact exchange follows the crystal's screening in r²SCAN, puts the band edges 4.2 eV apart, by our DFT code and without spin–orbit coupling. In oxides that is often 0.5 eV or more too wide. With its edges in place of HSE06's, the same defects would give a p-type limit of 1.84 eV and an n-type limit of −1.90 eV. In our tests on four oxides and nitrides, published n-type limits lay within about 0.2 eV of DD-RSH-CAM's, and three p-type ones between the two hybrids'.", "O on Ge (2+) and O on Sn (2+) are left out, since each doesn't hold that charge here, and takes electrons from the valence band or from distant atoms. O on Ge (6−), O on Ge (5−), O on Sn (6−), O on Sn (5−), Ge on O (2−), Ge on O (−), Ge on Sn (2−), Ge on Sn (−), Sn on O (2−), Sn on O (−), Sn on Ge (2−) and Sn on Ge (−) are left out, since each doesn't hold that charge here, and gives electrons to the conduction band or to distant atoms. Whether a defect holds a charge was tested only in PBEsol or r²SCAN, so a state that is left out might be held with the Fermi level between r²SCAN's band edge and HSE06's. Both limits lie beyond r²SCAN's own band edges, so such a state could pin the Fermi level sooner. One of the runs for interstitial Sn (4+) gave no usable energy, so a cheaper form may have been missed. Far inside a band, a charge state that wasn't calculated can form first. So may one that the defect doesn't hold at the band's edge. Such a limit can therefore be too hopeful, by up to about 1 eV."]}, "run_times": {"this_property": ["Our DFT code, r²SCAN single point (12 atoms, 4×4×4 k-mesh): 4 s on 4 vCPUs (AMD EPYC).", "Our DFT code, HSE06 single point (12 atoms, 4×4×4 k-mesh): 16 s on 16 vCPUs (AMD EPYC).", "Our DFT code, r²SCAN single point with band energies (12 atoms, 5×5×5 k-mesh, bands at 4 k-points): 7 s on 4 vCPUs (AMD EPYC).", "Our DFT code, r²SCAN DFPT Γ-point phonons, permittivity and Born charges with their ground state (12 atoms, 108 k-points, further k-points of its own for the field's response): 29 s on 16 vCPUs (AMD EPYC).", "pydefect, finite-size charge corrections, 174 runs: 2 to 4 s each on 4 vCPUs, summing to 6.2 min.", "Our DFT code, r²SCAN DFPT permittivity and Born charges with their ground state (12 atoms, 108 k-points, further k-points of its own for the field's response): 31 s on 16 vCPUs (AMD EPYC).", "Our DFT code, RPA@r²SCAN dielectric matrix at one q-point with its ground state (12 atoms, 4 k-points, 1,226 empty bands, 150 eV screening cutoff): 13 s on 16 vCPUs (AMD EPYC).", "Our DFT code, DD-RSH-CAM single point (12 atoms, 4×4×4 k-mesh): 23 s on 16 vCPUs (AMD EPYC).", "Its runs, timed or not, include those on the perfect crystal, and any on an element, but not those behind its hull of competing phases."]}}